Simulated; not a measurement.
{"formula": "Cs2InNpBr6", "space_group": "Pmmn", "property": "Bader charges", "method": {"name": "r²SCAN+U (U = 1 eV on Np), with Bader's analysis of the density", "program": "our DFT code", "known_error": "In our tests on over 100 crystals, our DFT code's and VASP's mean charges of an element differed by 0.01 e in the median, and by about 0.3 e at most, in perchlorates, where our DFT code's match a calculation with all the electrons."}, "notes": ["A Bader charge is not an oxidation state: in a salt it's usually smaller, and in an alloy it also counts how the atoms share the space.", "Our own script averages the atoms' charges, and gives any maximum of the density on a bond between two like atoms of a non-metal or metalloid to those atoms.", "The values leave out spin–orbit coupling.", "The remaining notes are on the crystal's structure and ground state.", "The ground state's moments on neptunium are the spins alone, without the orbital moments that spin–orbit coupling brings. The real moments on neptunium, and their order, may be quite different, or they may vanish.", "r²SCAN+U can choose the wrong magnetic order, or give one to a crystal that really has none."], "caution": "The crystal's structure or ground state is in some doubt; see the notes after the results.", "structure": {"origin_choice": 2, "cell": {"a": 8.174, "b": 12.02, "c": 9.072}, "sites": [["Cs", "4e", 0.25, 0.0266, 0.2002], ["In", "2a", 0.25, 0.25, 0.7155], ["Np", "2b", 0.25, 0.75, 0.7839], ["Br", "4e", 0.25, 0.5091, 0.7947], ["Br", "4f", 0.009, 0.25, 0.4291], ["Br", "4f", 0.508, 0.25, 0.9798]], "relaxed_in": "r²SCAN+U (U = 1 eV on Np)", "starting_structure": "a calculated one from the Alexandria database"}, "values": {"mean_charges_e": {"Cs": 0.89, "In": 0.76, "Np": 1.97, "Br": -0.75}, "mean_basin_volumes_Å3": {"Cs": 42.4, "In": 31.6, "Np": 21.9, "Br": 43.6}}, "ground_state": {"method": "r²SCAN+U", "program": "our DFT code", "energy_above_hull_meV_per_atom": 42, "magnetic_order": "ferromagnetic", "kind_of_order_is_decided_in_this_method": false}, "notes_on_the_results": {"notes": ["The basins leave out 10% of the cell, where the density is under 0.001 electrons per bohr³.", "The remaining notes are on the crystal's structure and ground state.", "The magnetic order is undecided, since the lowest states are too close to rank with confidence. The spins lie 8.2 Å or more apart and hardly couple, so they would be paramagnetic at all but the lowest temperatures.", "The gap depends on the order: in r²SCAN+U and on the same k-points, another state, with opposed spins and no net moment, has a gap that is 0.13 eV wider."]}, "run_times": {"this_property": ["Our DFT code, r²SCAN+U single point with Bader charges (20 atoms, 48 k-points, spin-polarised): 2.8 min on 16 vCPUs (Intel Xeon)."]}}